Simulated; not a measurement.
{"title": "Ga(C₂H₅)₃(g) + H* → Ga(C₂H₅)₂* + C₂H₆(g), at a surface In atom on H-covered InN(0001)", "sort": "exchange with a surface group", "process": "epitaxy on InN from the vapour, or its doping, pretreatment or contamination", "equation": "Ga(C₂H₅)₃(g) + H* → Ga(C₂H₅)₂* + C₂H₆(g)", "surface": "H-covered InN(0001): the face that ends in In. Three top atoms in four bear H. The site is a surface In atom. In the equation, * marks a group on the surface.", "molecules": ["triethylgallium"], "series": [{"series": "exchange with a surface group, as the crystal changes (reaction: Ga(C₂H₅)₃(g) + H* → Ga(C₂H₅)₂* + C₂H₆(g); face: (0001); cover of the other sites: H)", "what_changes": "the crystal", "here": "InN, at a surface In atom, with one top atom in four uncovered"}, {"series": "exchange with a surface group, as the reaction changes (crystal: InN; face: (0001); cover of the other sites: H; at a surface In atom, with one top atom in four uncovered)", "what_changes": "the reaction", "here": "Ga(C₂H₅)₃(g) + H* → Ga(C₂H₅)₂* + C₂H₆(g)"}, {"series": "exchange with a surface group, as the face changes (reaction: Ga(C₂H₅)₃(g) + H* → Ga(C₂H₅)₂* + C₂H₆(g); crystal: InN; cover of the other sites: H)", "what_changes": "the face", "here": "(0001), at a surface In atom, with one top atom in four uncovered"}], "method": {"slab": "The slab has 8 atomic layers, and was built at the bulk's r²SCAN+rVV10 lattice constants. Its lowest two layers are held, as is the underside's ending of H on three dangling bonds in four and BF₃ on the fourth. The top's reconstruction and cover were chosen, and weren't tested against others. For this record DFT relaxed all but the 45 held atoms of the slab's 126 (In₄₈B₃N₄₈H₁₈F₉), in a periodic cell of 12.25 by 12.25 Å at 120° (1.30 nm²) that is 30 Å high.", "dft": "Plane-wave PAW DFT in our DFT code, with a cutoff of 570 eV (around which the plane waves fade out), a 2×2 mesh of k-points shifted from Γ by 0.5 and 0.5 of a step, Gaussian smearing of 0.02 eV and a dipole correction. Each gas is one molecule in a box, at the same cutoff. Structures were converged on r²SCAN+rVV10's own forces, to 0.03 eV/Å unless a doubt says otherwise, by our optimiser, in which a learned potential only chooses the next point. Each energy is then a single point with a search for lower electronic states, magnetic ones included. The values in HSE06-D3(BJ), rev-vdW-DF2 and RPBE are such single points on r²SCAN+rVV10's structures, and not those methods' own minima or saddles. RPBE has no dispersion term, so can put a state that dispersion binds, as it does a large adsorbed molecule, far too high.", "search": "Paths were searched with the potential PET-MAD (PET-MAD-S 1.6, learned from r²SCAN without spin), with D3(BJ) added. From 1 choice of reacting atoms it relaxed 112 poses with the bonds half made, tried to climb from 16 of them to saddles, and drove the bonds from 10 other starts, and found 10 paths, repeats included. 4 of the lowest paths were then tried in DFT. The record gives one that runs downhill from the gas if there is one, and otherwise the lowest, preferring those without side reactions. Each saddle has a negative curvature in DFT, and was followed down on both sides. A lower path, or another reaction altogether, may exist. Any barrier between the gas and the path's start wasn't searched for in DFT.", "zero_point_terms": "They are harmonic, from the vibrations of 19 atoms at and around the reacting bonds, with all the others held. Each is for r²SCAN+rVV10's own states, and needn't suit a method whose value is between others. None is given for a value whose free molecule isn't wholly among those atoms.", "warnings": "The optimiser's points go through the program's interface for dynamics, which can warn of a trajectory's energy whenever the search jumps to an unrelated structure. A real change of electronic state at a given structure shows against its single point, and is then listed as a doubt."}, "known_errors": ["This sort of step hasn't been checked against measurements. Where 17 of our saddles' energies from the gas were set against experiments, mostly for small molecules on silicon and metals, r²SCAN+rVV10 was off by 0.38 eV on average (70% of their mean size), and too low in 16. On the same structures the error was 0.30 eV (55%) in rev-vdW-DF2, 0.28 eV (51%) in RPBE.", "In 94 random steps of this kind, a second search with two to four times the tries found a path more than 0.1 eV lower, or one with no barrier, in 6, where barriers averaged 1.0 eV. Six slower ones hadn't ended, and neither search can find a mechanism that wasn't among its routes.", "On our structures, mostly of non-metals, VASP's single points repeated 133 of r²SCAN+rVV10's barriers to 0.008 eV on average (1% of their mean size), and 159 reaction energies to 0.012 eV (1%). A finer k-mesh moved such values by under 0.01 eV on average (under 1%), and by 0.17 eV at most.", "Energies are electronic ones, extrapolated to no smearing, with no zero-point, thermal or entropy terms and no spin–orbit coupling. They hold for this slab and coverage, and the slab's size wasn't varied for this case."], "reacting_bonds": {"site_and_mechanism": "the molecule's C atom bonds to the surface group's H atom, and the rest of the molecule stays on the surface", "bonds_to_form": ["C128–H125"], "bonds_to_break": ["Ga127–C128", "In6–H125"], "pairs_that_the_search_drew_together": ["Ga127–In6"]}, "outcome": "One saddle was found on the path.", "values": [{"quantity": "barrier", "definition": "The energy of the saddle less that of the path's start.", "eV": {"r²SCAN+rVV10": 1.13, "HSE06-D3(BJ)": 1.22, "rev-vdW-DF2": 1.05, "RPBE": 1.18}, "agreement": "The slab's 3 methods with dispersion span 0.17 eV, or 15% of r²SCAN+rVV10's value.", "zero_point_term_to_add_eV": {"r²SCAN+rVV10": 0.0}}, {"quantity": "saddle's energy from the gas", "definition": "The energy of the saddle less that of the reactants apart. It's negative where the saddle lies below the gas's level.", "eV": {"r²SCAN+rVV10": -0.17, "HSE06-D3(BJ)": -0.23, "rev-vdW-DF2": -0.02, "RPBE": 1.24}, "agreement": "The slab's 3 methods with dispersion agree on the sign, and span 0.21 eV, or 124% of r²SCAN+rVV10's value. RPBE, without dispersion, has the opposite sign to r²SCAN+rVV10."}, {"quantity": "reverse barrier", "definition": "The energy of the saddle less that of the path's end.", "eV": {"r²SCAN+rVV10": 1.89, "HSE06-D3(BJ)": 1.99, "rev-vdW-DF2": 1.88, "RPBE": 2.18}, "agreement": "The slab's 3 methods with dispersion span 0.11 eV, or 6% of r²SCAN+rVV10's value.", "zero_point_term_to_add_eV": {"r²SCAN+rVV10": -0.13}}, {"quantity": "largest rise", "definition": "Each method's own largest rise from one state to a later one, between the reactants and the products, among the states that it calculated. In r²SCAN+rVV10 it's from the path's start to the saddle.", "eV": {"r²SCAN+rVV10": 1.13, "HSE06-D3(BJ)": 1.22, "rev-vdW-DF2": 1.05, "RPBE": 1.24}, "agreement": "The slab's 3 methods with dispersion span 0.17 eV, or 15% of r²SCAN+rVV10's value.", "zero_point_term_to_add_eV": {"r²SCAN+rVV10": 0.0}}, {"quantity": "adsorption energy", "definition": "The energy of the path's start less that of the reactants apart. It's negative where the gas binds, before it reacts. Only places near the reacting sites were searched.", "eV": {"r²SCAN+rVV10": -1.29, "HSE06-D3(BJ)": -1.44, "rev-vdW-DF2": -1.08, "RPBE": 0.06}, "agreement": "The slab's 3 methods with dispersion agree on the sign, and span 0.36 eV, or 28% of r²SCAN+rVV10's value. RPBE, without dispersion, has the opposite sign to r²SCAN+rVV10."}, {"quantity": "reaction energy", "definition": "The energy of the products apart less that of the reactants apart. It's negative where the step releases energy. The surface after was relaxed from this path's end, and may not be in its lowest form.", "eV": {"r²SCAN+rVV10": -1.88, "HSE06-D3(BJ)": -1.99, "rev-vdW-DF2": -1.73, "RPBE": -1.08}, "agreement": "The slab's 3 methods with dispersion agree on the sign, and span 0.26 eV, or 14% of r²SCAN+rVV10's value. RPBE, without dispersion, has the same sign as r²SCAN+rVV10."}, {"quantity": "reaction energy before anything leaves", "definition": "The energy of the path's end less that of the reactants apart.", "eV": {"r²SCAN+rVV10": -2.06, "HSE06-D3(BJ)": -2.22, "rev-vdW-DF2": -1.9, "RPBE": -0.94}, "agreement": "The slab's 3 methods with dispersion agree on the sign, and span 0.32 eV, or 16% of r²SCAN+rVV10's value. RPBE, without dispersion, has the same sign as r²SCAN+rVV10."}, {"quantity": "desorption energy of what leaves", "definition": "The energy of the products apart less that of the path's end. It includes the surface's relaxation afterwards, and no barrier to it was searched for.", "eV": {"r²SCAN+rVV10": 0.18, "HSE06-D3(BJ)": 0.23, "rev-vdW-DF2": 0.17, "RPBE": -0.14}, "agreement": "The slab's 3 methods with dispersion agree on the sign, and span 0.06 eV, or 33% of r²SCAN+rVV10's value. RPBE, without dispersion, has the opposite sign to r²SCAN+rVV10.", "zero_point_term_to_add_eV": {"r²SCAN+rVV10": -0.03}}], "rate_constants": {"about": "log₁₀ of rates in s⁻¹ over one saddle at one site, by harmonic transition-state theory. Each takes its method's energies, and r²SCAN+rVV10's quantum vibrations of the atoms that the zero-point terms cover, with those under 50 cm⁻¹ raised to that. The spread is that of the methods with dispersion. It isn't the whole error, since tunnelling, other paths, anharmonic motion and the other atoms' entropy are left out. None is given where a barrier is too low for the theory, or from a molecule that the method binds by under 3kT. They haven't been checked against measurements, and aren't rates of growth or etching.", "tables": [{"of": "From the path's start over the saddle. The molecule can desorb instead, so this doesn't rank gases by how readily they react.", "rates": [{"celsius": 400, "log10_per_second": {"r²SCAN+rVV10": 4.4, "HSE06-D3(BJ)": 3.7, "rev-vdW-DF2": 4.9, "RPBE": null}, "spread_in_decades": 1.2}, {"celsius": 550, "log10_per_second": {"r²SCAN+rVV10": 5.9, "HSE06-D3(BJ)": 5.4, "rev-vdW-DF2": 6.4, "RPBE": null}, "spread_in_decades": 1.0}, {"celsius": 700, "log10_per_second": {"r²SCAN+rVV10": 7.0, "HSE06-D3(BJ)": 6.5, "rev-vdW-DF2": 7.4, "RPBE": null}, "spread_in_decades": 0.9}]}, {"of": "Backwards from the path's end over the saddle. The molecule can desorb instead, so this doesn't rank gases by how readily they react.", "rates": [{"celsius": 400, "log10_per_second": {"r²SCAN+rVV10": null, "HSE06-D3(BJ)": -2.5, "rev-vdW-DF2": null, "RPBE": null}}]}]}, "states": {"about": "All of these are r²SCAN+rVV10's, unless a key names another method. An atom's number is its place in the cell, and a bonded neighbour is any atom within about 1.3 times the sum of the covalent radii, which at a saddle can be a mere contact. Energies count from the surface before the step, with any arriving gas far away. An imaginary wavenumber is from DFT's curvature along a direction that the optimiser's model gave, so its size is a lower limit. Stiff vibrations are the harmonic ones above 1300 cm⁻¹, of the atoms around the reacting bonds alone. A slab's gap and edges are those of the whole thin slab at its k-points, surface states and underside included, so they aren't the material's own. Those points omit Γ, so they can overstate even the slab's gap, and serve only to compare states. Where a molecule has no bound empty level, its LUMO is a state of its box. The dipole is the whole cell's, and is positive where its positive end is on top.", "in_order": [{"state": "the surface before the step", "is": "a minimum", "lengths_Å": {"In6–H125": 1.73}, "stiff_vibrations_per_cm": [1778], "bonded_neighbours_Å": {"In6": "H125 1.73, N17 2.18, N16 2.20, N20 2.20", "H125": "In6 1.73"}, "bader_charges_e": {"In6": 1.39, "H125": -0.34}, "gap_eV": {"r²SCAN+rVV10": 1.37, "HSE06-D3(BJ)": 1.99}, "band_edges_from_the_vacuum_eV": {"r²SCAN+rVV10": {"highest_filled": -6.63, "lowest_empty": -5.27}, "HSE06-D3(BJ)": {"highest_filled": -7.07, "lowest_empty": -5.08}}, "dipole_e_Å": 0.76}, {"state": "the arriving gas", "is": "a molecule of GaC₆H₁₅", "lengths_Å": {"Ga127–C128": 1.97}, "bonded_neighbours_Å": {"Ga127": "C128 1.97, C135 1.97, C142 1.97", "C128": "H133 1.10, H134 1.10, C129 1.53, Ga127 1.97"}, "bader_charges_e": {"Ga127": 1.27, "C128": -0.36}, "homo_lumo_gap_eV": {"r²SCAN+rVV10": 4.67, "HSE06-D3(BJ)": 5.41}}, {"state": "the path's start", "is": "a minimum", "energy_eV": -1.29, "lengths_Å": {"C128–H125": 3.04, "Ga127–C128": 1.98, "In6–H125": 1.81, "Ga127–In6": 3.53}, "bonded_neighbours_Å": {"In6": "H125 1.81, N17 2.16, N16 2.17, N20 2.17", "H125": "In6 1.81, Ga127 1.88", "Ga127": "H125 1.88, C142 1.97, C128 1.98, C135 2.07", "C128": "H133 1.09, H134 1.09, C129 1.53, Ga127 1.98"}, "bader_charges_e": {"In6": 1.46, "H125": -0.43, "Ga127": 1.25, "C128": -0.35, "sum over the atoms from the gas": 0.01}, "gap_eV": {"r²SCAN+rVV10": 1.02, "HSE06-D3(BJ)": 1.69}, "dipole_e_Å": 0.98, "other_bonds_since_the_reactants": "In1–C135 and H125–Ga127 formed"}, {"state": "the saddle", "is": "a saddle", "energy_eV": -0.17, "lengths_Å": {"C128–H125": 1.68, "Ga127–C128": 2.17, "In6–H125": 2.2, "Ga127–In6": 2.9}, "angles_deg": {"Ga127–C128–H125": 49, "In6–H125–C128": 177}, "imaginary_wavenumber_per_cm": 1035, "bonded_neighbours_Å": {"In6": "H125 2.20, N17 2.20, N20 2.22, N16 2.22", "H125": "Ga127 1.66, In6 2.20", "Ga127": "H125 1.66, C142 1.96, C135 2.00, C128 2.17", "C128": "H133 1.09, H134 1.09, C129 1.52, Ga127 2.17"}, "bader_charges_e": {"In6": 1.15, "H125": -0.17, "Ga127": 1.13, "C128": -0.28}, "gap_eV": {"r²SCAN+rVV10": 0.77, "HSE06-D3(BJ)": 1.16}, "dipole_e_Å": 1.34}, {"state": "the path's end", "is": "a minimum", "energy_eV": -2.06, "lengths_Å": {"C128–H125": 1.09, "Ga127–C128": 4.72, "In6–H125": 4.46, "Ga127–In6": 2.68}, "bonded_neighbours_Å": {"In6": "N20 2.22, N17 2.24, N16 2.25, Ga127 2.68", "H125": "C128 1.09", "Ga127": "H126 1.88, C142 1.98, C135 2.02, In6 2.68", "C128": "H125 1.09, H134 1.09, H133 1.09, C129 1.52"}, "bader_charges_e": {"In6": 0.98, "H125": -0.01, "Ga127": 0.93, "C128": 0.05}, "gap_eV": {"r²SCAN+rVV10": 0.75, "HSE06-D3(BJ)": 1.14}, "dipole_e_Å": 1.16, "other_bonds_since_the_reactants": "H126–Ga127 formed"}, {"state": "the surface after the step", "is": "a minimum", "lengths_Å": {"Ga127–In6": 2.68}, "stiff_vibrations_per_cm": [1443, 1456, 2889, 2961, 3024, 3079], "bonded_neighbours_Å": {"In6": "N20 2.22, N17 2.23, N16 2.24, Ga127 2.68", "Ga127": "H126 1.88, C142 1.98, C135 2.02, In6 2.68"}, "bader_charges_e": {"In6": 0.99, "Ga127": 0.92}, "gap_eV": {"r²SCAN+rVV10": 0.71, "HSE06-D3(BJ)": 1.1}, "band_edges_from_the_vacuum_eV": {"r²SCAN+rVV10": {"highest_filled": -5.41, "lowest_empty": -4.7}, "HSE06-D3(BJ)": {"highest_filled": -5.69, "lowest_empty": -4.59}}, "dipole_e_Å": 1.16, "other_bonds_since_the_reactants": "H126–Ga127 formed"}, {"state": "the leaving gas", "is": "a molecule of C₂H₆", "lengths_Å": {"C128–H125": 1.09}, "bonded_neighbours_Å": {"H125": "C128 1.09", "C128": "H134 1.09, H125 1.09, H133 1.09, C129 1.52"}, "bader_charges_e": {"H125": -0.02, "C128": 0.06}, "homo_lumo_gap_eV": {"r²SCAN+rVV10": 8.37, "HSE06-D3(BJ)": 8.78}}]}, "structures": {"about": "Positions in Å of the reacting groups and the atoms that hold them, with the vacuum along +z. The slab is periodic in its plane, so two bonded atoms may be printed a cell apart. The minima and saddles are r²SCAN+rVV10's.", "the path's start": "In1 4.08 0.00 17.13; In6 4.08 3.53 17.30; N16 5.13 1.78 16.56; N17 2.04 3.53 16.59; N20 5.13 5.29 16.56; H125 4.20 3.54 19.10; H126 0.93 1.74 19.10; Ga127 4.21 2.49 20.67; C128 5.98 2.84 21.48; C129 6.66 1.57 22.00; H130 7.64 1.79 22.44; H131 6.06 1.08 22.77; H132 6.82 0.84 21.20; H133 6.62 3.34 20.75; H134 5.83 3.56 22.29; C135 4.07 0.66 19.70; C136 3.77 -0.51 20.64; H137 3.70 -1.48 20.14; H138 4.54 -0.59 21.40; H139 2.82 -0.34 21.15; H140 3.22 0.90 19.04; H141 5.06 0.60 19.22; C142 2.53 3.21 21.42; C143 2.70 4.66 21.87; H144 1.77 5.07 22.28; H145 3.47 4.76 22.64; H146 2.99 5.31 21.04; H147 1.73 3.12 20.68; H148 2.25 2.58 22.26", "the saddle": "In1 4.09 0.01 16.99; In6 4.07 3.52 17.48; N16 5.13 1.80 16.56; N17 2.05 3.54 16.60; N20 5.12 5.26 16.59; H125 5.02 3.47 19.47; H126 0.90 1.69 19.10; Ga127 3.83 2.59 20.21; C128 5.70 3.36 21.00; C129 6.09 2.25 21.97; H130 6.91 2.59 22.61; H131 5.26 1.96 22.63; H132 6.44 1.36 21.44; H133 6.56 3.63 20.39; H134 5.35 4.26 21.49; C135 3.97 0.64 19.79; C136 3.75 -0.33 20.95; H137 3.77 -1.37 20.62; H138 4.52 -0.21 21.71; H139 2.78 -0.16 21.42; H140 3.16 0.46 19.06; H141 4.96 0.47 19.33; C142 2.38 3.49 21.19; C143 2.69 4.91 21.65; H144 1.81 5.39 22.08; H145 3.47 4.93 22.41; H146 3.02 5.54 20.82; H147 1.50 3.48 20.55; H148 2.13 2.85 22.04", "the path's end": "In1 4.11 0.01 16.99; In6 4.04 3.50 17.50; N16 5.14 1.80 16.54; N17 2.03 3.59 16.51; N20 5.10 5.23 16.62; H125 6.93 3.81 20.88; H126 1.43 1.91 19.06; Ga127 3.14 2.33 19.75; C128 7.25 3.34 21.82; C129 6.39 2.13 22.15; H130 6.71 1.66 23.08; H131 5.34 2.42 22.27; H132 6.45 1.38 21.36; H133 8.30 3.06 21.69; H134 7.20 4.10 22.60; C135 3.81 0.43 19.80; C136 3.67 -0.30 21.13; H137 4.03 -1.33 21.08; H138 4.23 0.21 21.91; H139 2.62 -0.33 21.44; H140 3.19 -0.14 19.07; H141 4.87 0.42 19.48; C142 2.64 3.40 21.34; C143 3.41 4.71 21.43; H144 3.15 5.27 22.34; H145 4.50 4.56 21.45; H146 3.19 5.36 20.58; H147 1.57 3.59 21.30; H148 2.82 2.77 22.22"}, "run_times": ["relaxations with the learned potential PET-MAD and D3(BJ) (126 atoms): 32 s on 8 vCPUs (Intel Xeon).", "search for the step's paths with the learned potential PET-MAD and D3(BJ) (148 atoms): 1,942 s on 16 vCPUs (AMD EPYC).", "r²SCAN+rVV10 relaxation in our DFT code, with the learned potential PET-MAD choosing the steps, 5 runs (126 to 148 atoms): 122 to 294 s each on 16 vCPUs (AMD EPYC, Intel Xeon).", "r²SCAN+rVV10 single point in our DFT code, with a search for lower electronic states, 8 runs (126 to 148 atoms): 229 to 631 s each on 16 vCPUs (AMD EPYC, AMD EPYC 9755, Intel Xeon, Intel Xeon 6975P-C).", "r²SCAN+rVV10 relaxation of a molecule in our DFT code, with the learned potential PET-MAD choosing the steps, 2 runs (8 to 22 atoms): 32 to 243 s each on 8 vCPUs (AMD EPYC, Intel Xeon).", "r²SCAN+rVV10 single point of a molecule in our DFT code, with a search for lower electronic states, 2 runs (8 to 22 atoms): 58 to 60 s each on 8 vCPUs (Intel Xeon).", "r²SCAN+rVV10 search for saddles and their ends in our DFT code, with the learned potential PET-MAD choosing the steps (148 atoms): 2,506 s on 16 vCPUs (AMD EPYC).", "rev-vdW-DF2 single point of a molecule in our DFT code, with a search for lower electronic states, 2 runs (8 to 22 atoms): 54 to 58 s each on 8 vCPUs (AMD EPYC 9755).", "RPBE single point of a molecule in our DFT code, with a search for lower electronic states, 2 runs (8 to 22 atoms): 28 to 33 s each on 8 vCPUs (Intel Xeon).", "HSE06-D3(BJ) single point of a molecule in our DFT code, with a search for lower electronic states (22 atoms): 69 s on 16 vCPUs (Intel Xeon).", "HSE06-D3(BJ) single point of a molecule in our DFT code, with a search for lower electronic states (8 atoms): 23 s on 8 vCPUs (AMD EPYC).", "rev-vdW-DF2 single point in our DFT code, with a search for lower electronic states (126 atoms): 189 s on 16 vCPUs (AMD EPYC).", "RPBE single point in our DFT code, with a search for lower electronic states (126 atoms): 146 s on 16 vCPUs (AMD EPYC).", "HSE06-D3(BJ) single point in our DFT code, with a search for lower electronic states (126 atoms): 2,280 s on 16 vCPUs (Intel Xeon).", "rev-vdW-DF2 single points on 4 structures in our DFT code, with a search for lower electronic states (148 atoms): 983 s on 16 vCPUs (AMD EPYC).", "RPBE single points on 4 structures in our DFT code, with a search for lower electronic states (148 atoms): 999 s on 16 vCPUs (AMD EPYC).", "HSE06-D3(BJ) single points on 4 structures in our DFT code, with a search for lower electronic states (148 atoms): 139 s on one H100.", "r²SCAN+rVV10 force constants by finite differences in our DFT code, 5 runs (126 to 148 atoms): 1,476 to 6,205 s each on 16 vCPUs (AMD EPYC, Intel Xeon).", "r²SCAN+rVV10 force constants by finite differences in our DFT code, 2 runs (8 to 22 atoms): 152 to 1,940 s each on 8 vCPUs (AMD EPYC, Intel Xeon)."]}